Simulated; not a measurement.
{"formula": "Cu2ZnSnSe4", "space_group": "I-42m", "property": "relaxed structure and ground state", "method": {"name": "optB86b-vdW", "program": "VASP 6.6.1", "in_general": "The crystal is relaxed with density functional theory in VASP, a plane-wave PAW code, using optB86b-vdW, a nonlocal van der Waals functional, with spin. DFT starts from a learned potential's guess (PET-MAD or PET-OMat) where that lies near the starting structure, and from the starting structure too where the guess goes far. A few collinear magnetic orders are tried wherever a moment survives, and the relaxation keeps the starting symmetry unless such an order lowers it. All this is at 0 K, for perfectly ordered crystals, without zero-point energy, spin–orbit coupling or a Hubbard U. VASP gives the energies, forces and stresses, and our own optimiser moves the atoms and the cell, with the stress corrected for the finite cutoff."}, "structure": {"cell": {"a": 5.719, "c": 11.449}, "sites": [["Cu", "4d", 0, 0.5, 0.25], ["Zn", "2a", 0, 0, 0], ["Sn", "2b", 0, 0, 0.5], ["Se", "8i", 0.2399, 0.2399, 0.1354]], "relaxed_in": "optB86b-vdW", "starting_structure": "a calculated one from the Materials Project", "before_relaxation": {"space_group": "I-42m", "cell": {"a": 5.758, "c": 11.521}, "sites": [["Cu", "4d", 0, 0.5, 0.25], ["Zn", "2a", 0, 0, 0], ["Sn", "2b", 0, 0, 0.5], ["Se", "8i", 0.2409, 0.2409, 0.1352]]}}, "values": {"volume_Å3_per_atom": 23.4, "density_g_per_cm3": 5.56, "formation_energy_eV_per_atom": -0.358, "band_gap_eV": 0.0, "magnetic_order": "none"}, "notes_on_the_results": {"notes": ["Relaxed Cu₂ZnSnSe₄: space group I-42m, 8 atoms in the primitive cell, 23.40 Å³ per atom, 5.56 g/cm³", "Neighbours: Cu has 4 Se at 2.41 Å [CuSe₄ tetrahedron, angles 107 to 114°]. Zn has 4 Se at 2.48 Å [ZnSe₄ tetrahedron, angles 103 to 113°]. Sn has 4 Se at 2.61 Å [SnSe₄ tetrahedron]. Se has 2 Cu at 2.41 Å, 1 Zn at 2.48 Å and 1 Sn at 2.61 Å.", "Formation energy: −0.358 eV per atom, from fcc Cu (space group Fm-3m), hcp Zn (space group P6_3/mmc), white Sn (space group I4_1/amd; optB86b-vdW puts this form 23 meV per atom lower than grey Sn) and trigonal Se (space group P3_121).", "Magnetism: no moments. No lower state came from starting with parallel spins.", "Band gap (optB86b-vdW): none, as the valence and conduction bands overlap, by at least 0.07 eV. The density of states at the Fermi level, averaged over about 0.1 eV, is 0.04 per eV per atom."], "on_the_method": {"caveats": ["This is the stannite ordering. Neutron studies find the kesterite ordering, with Cu and Zn partly mixed."]}}, "run_times": {"this_calculation": ["VASP, optB86b-vdW single point, 4 runs (8 atoms): from 40 s (32 k-points, spin-polarised, light settings) to 64 s (147 k-points, spin-polarised, light settings) on 16 vCPUs, summing to 3.2 min.", "The learned potential PET-OMat, finite-difference Hessian to precondition DFT's relaxation (8 atoms): 20 s on 4 vCPUs (AMD EPYC).", "VASP, optB86b-vdW relaxation (8 atoms, 147 k-points, 3 steps): 2.0 min on 16 vCPUs (Intel Xeon).", "VASP, optB86b-vdW single point with band energies (8 atoms, 245 k-points, bands at 247 k-points): 3.9 min on 16 vCPUs (AMD EPYC).", "Together these used 2.5 vCPU-hours."]}}